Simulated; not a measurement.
{"formula": "LaYTeO6", "space_group": "P-31c", "property": "refractive index and optical absorption", "method": {"name": "r²SCAN by independent particles, moved to HSE06's gap, without excitons, local fields, phonons or spin–orbit coupling", "program": "dft", "known_error": "In our tests on 54 crystals with direct gaps over 1.2 eV, it missed the refractive index measured below the gap by 3% on average, while Abbe numbers were about a quarter too high, and absorption near the edge was often only half the measured."}, "notes": ["If p, d or f levels of Te form a band edge, spin–orbit coupling mixes them, which can brighten a weak or forbidden transition, though not one that parity forbids. r²SCAN misplaces the f levels of La, so the transitions from or to them are unreliable.", "The remaining notes are on the crystal's structure and ground state.", "The gap in r²SCAN is typically 20 to 30% too narrow, by our tests."], "structure": {"cell": {"a": 5.582, "c": 9.959}, "sites": [["La", "2b", 0, 0, 0], ["Y", "2c", "1/3", "2/3", 0.25], ["Te", "2d", "2/3", "1/3", 0.25], ["O", "12i", 0.0439, 0.3835, 0.6406]], "relaxed_in": "r²SCAN", "starting_structure": "a calculated one from the Alexandria database"}, "values": {"refractive_index_at_long_wavelengths": 1.86, "electronic_permittivity": 3.47, "refractive_index_at_589_nm": 1.89, "refractive_index_at_589_nm_by_polarisation": {"across c": 1.91, "along c": 1.85}, "birefringence_at_long_wavelengths": 0.059, "birefringence_at_589_nm": 0.062, "abbe_number": 44, "onset_of_direct_absorption_at_1_per_μm_eV": 5.39, "onset_above_band_gap_eV": 0.21, "onset_of_direct_absorption_at_10_per_μm_eV": 5.78, "direct_absorption_at_589_nm_per_μm": 0, "efficiency_of_an_ideal_solar_cell_0.5_μm_thick_by_direct_absorption_percent": 0.0}, "ground_state": {"method": "r²SCAN", "program": "dft", "energy_above_hull_meV_per_atom": 81, "magnetic_order": "none"}, "notes_on_the_results": {"notes": ["Every transition is moved up by 1.11 eV, which makes the least direct gap 5.17 eV, as in HSE06. That is also its band gap.", "The transition across r²SCAN's least direct gap, at M, is forbidden or nearly so: its Kane energy 2|p|²/m is under 0.01 eV. No transition at that point up to 3.0 eV higher has a mean Kane energy of 1 eV.", "The polarisations' onsets lie close together: their spread, from where one reaches 1 per μm to where all do, is 0.02 eV.", "Up to 12 eV, the mean ε₂, smoothed by 0.1 eV, has peaks of 2.1 at 6.4 eV and 7.3 at 10.2 eV.", "The onsets share the error of HSE06's gap. In our tests on crystals other than halides to which it gave 4 to 6 eV, HSE06 missed 14 measured band gaps by 0.4 eV on average, nearly always too narrow, and 28 edges of absorption by as much, either way."]}, "run_times": {"this_property": ["HSE06 single point (18 atoms, 32 k-points): 12 s on 16 vCPUs (AMD EPYC).", "r²SCAN single point with independent-particle optics (18 atoms, 75 k-points, 165 bands, k·p interpolation between the k-points): 71 s on 4 vCPUs (AMD EPYC).", "r²SCAN single point with independent-particle optics (18 atoms, 75 k-points, 1 k-point for the optics, 67 empty bands): 16 s on 4 vCPUs (AMD EPYC).", "Together these used 9.0 vCPU-minutes."]}}